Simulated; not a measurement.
{"formula": "Ca5Ge3F", "space_group": "I4/mcm", "property": "band gap", "method": {"name": "HSE06, without phonons or spin–orbit coupling", "program": "dft", "known_error": "In our tests HSE06 left no gap in two magnets that are measured to have one of about 1 eV or more."}, "notes": ["The calculation keeps the crystal's symmetry, so it could miss a gap that needs orbitals or charges to order, or atoms to pair."], "caution": "The crystal's structure or ground state is in some doubt; see the notes after the results.", "values": {"band_gap_eV": 0.0, "sizes_of_the_largest_moments_within_atomic_spheres_μB": {"Ge": 0.12}}, "structure": {"cell": {"a": 7.692, "c": 14.617}, "sites": [["Ca", "4c", 0, 0, 0], ["Ca", "16l", 0.1652, 0.6652, 0.1498], ["Ge", "4a", 0, 0, 0.25], ["Ge", "8h", 0.3833, 0.8833, 0], ["F", "4b", 0, 0.5, 0.25]], "relaxed_in": "r²SCAN", "starting_structure": "a calculated one from the Alexandria database"}, "ground_state": {"method": "r²SCAN", "program": "dft", "energy_above_hull_meV_per_atom": 0, "band_gap_eV": 0.0, "magnetic_order": "ferromagnetic"}, "notes_on_the_results": {"notes": ["It isn't counted as a half-metal in HSE06: the majority spin has a gap of 1.42 eV, but the Fermi level lies at or beyond its lower edge.", "The remaining notes are on the crystal's structure and ground state.", "DFT often gives a metal weak moments that the real one lacks, so this one's may not be real."]}, "run_times": {"this_property": ["HSE06 single point with band energies (18 atoms, 32 k-points, bands at 7 k-points, spin-polarised): 8.9 min on 16 vCPUs (AMD EPYC)."]}}